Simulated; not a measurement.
{"material": "amorphous Sb₁₂Te₅₄Se₃₄", "family": "selector and phase-change alloys", "design": {"base": "Te", "second": "Sb", "second_percent": 12, "third": "Se", "third_percent": 34, "fourth": null, "fourth_percent": 0}, "nominal_atomic_percent": {"Sb": 12.0, "Se": 34.0, "Te": 54.0}, "method": "One cell of this glass. A learned potential (a NEP) made a melt of about 100 atoms at 1400 K. The DFT code then cooled it on r²SCAN+rVV10's own forces, from 1200 to 300 K at 14 K/ps under 0.3 GPa, at Γ, with large-core PAW datasets, a cutoff of 300 eV, a smearing of 0.15 eV, steps of 10 fs and a loose convergence of the electrons. It then relaxed the atoms and the volume at 0 K, with its usual datasets. One cell's values scatter about the glass's. The load was chosen to bring six trial glasses near their measured densities when a learned potential cooled them. So fast a quench leaves more disorder than a real glass has, and the composition may really crystallise or unmix. The DFT code calculated the cells in r²SCAN+rVV10 at Γ, without spin. A cell counts as relaxed if no force is over 0.15 eV/Å. A learned potential proposes how the ions follow a strain or a field, and directions in which it slides are pinned. That can leave one cell's modulus a fifth too high. The moduli are Voigt's averages, an upper bound. Neighbours are counted within 0.4 Å of the sum of their covalent radii but not across four-membered rings, and their means are over the atoms. The mean bond length averages each kind of bond's median. The formation energy is from the elements' crystals, in the same build and at the same cutoff but on their own k-meshes, with no correction. The electrons' responses are plain r²SCAN's. ε∞ and the Born charges are by perturbation theory, on a shifted 2×2×2 mesh. The spectrum is the DFT code's, of independent electrons on a 2×2×2 mesh, with the empty bands raised by HSE06's shift. Tauc's line is fitted where α is 100,000 to 400,000 per cm. The index is at 1550 nm, from that spectrum alone. The index leaves out the defects' absorption, below the Tauc gap or under 0.25 eV in r²SCAN. From that cut up to the foot of the range of Tauc's fit, or to 0.2 eV above the cut if that is higher, ε₂ is capped by a curve of Tauc's form, (1 − cut/E)², which is scaled to meet the spectrum there, so that ε₂ falls to zero with no step. That shape is a choice. The cut, and the share of ε₂ that the cap keeps, are the whole glass's. A nearly gapless cell's index can be a fifth from the others'. In plain r²SCAN this cell's gap is 0.72 eV at Γ, but 0.61 eV on the spectrum's mesh, so a gap at Γ overstates its band gap.", "check_against_measurements": "None of these values has been checked against measurements.", "atoms_in_the_cell": {"Sb": 12, "Se": 34, "Te": 54}, "density_g_per_cm3": 5.284, "youngs_modulus_gpa": null, "mean_coordination": 2.26, "mean_bond_length_angstrom": 2.681, "formation_energy_ev_per_atom": 0.039, "static_dielectric_constant": 27.242, "refractive_index": 3.82, "tauc_gap_ev": 0.9, "bulk_modulus_gpa": null, "shear_modulus_gpa": null, "electronic_dielectric_constant": 13.73, "hse06_gap_between_levels_at_gamma_ev": 1.055, "failures": [], "structure_relaxed_by_dft": {"cubic_cell_side_angstrom": 15.137, "positions_angstrom": {"Sb": [[10.752, 0.95, 5.849], [1.969, 6.336, 13.92], [2.736, 7.365, 9.634], [13.449, 2.817, 3.562], [13.95, 9.005, 11.996], [3.726, 0.921, 11.575], [8.707, 14.95, 10.602], [9.331, 2.797, 14.776], [15.082, 5.351, 1.967], [5.651, 9.717, 11.177], [9.86, 4.753, 4.03], [14.804, 9.097, 1.453]], "Se": [[6.603, 6.927, 14.248], [2.647, 10.92, 1.178], [5.878, 9.827, 13.764], [7.809, 10.592, 3.3], [1.485, 8.097, 7.548], [5.47, 14.363, 2.027], [13.341, 1.277, 5.614], [2.954, 9.715, 10.914], [9.648, 10.318, 13.628], [0.265, 10.635, 13.501], [5.933, 14.734, 14.839], [10.214, 2.38, 3.149], [10.753, 6.098, 1.978], [12.642, 3.495, 12.554], [0.752, 3.665, 4.203], [1.242, 0.478, 10.991], [7.091, 15.088, 8.527], [14.646, 6.613, 14.57], [3.466, 2.527, 13.671], [9.428, 5.131, 7.83], [11.974, 10.255, 5.359], [14.069, 11.235, 2.764], [11.826, 12.742, 0.656], [9.126, 12.449, 7.532], [7.154, 1.325, 12.069], [10.518, 13.904, 4.278], [3.606, 3.189, 10.143], [11.081, 9.421, 7.398], [10.646, 9.898, 1.791], [14.679, 7.454, 3.464], [1.481, 1.359, 0.93], [6.988, 4.658, 0.051], [7.341, 10.889, 7.398], [12.23, 5.199, 5.229]], "Te": [[9.946, 6.496, 12.677], [0.79, 5.588, 6.154], [2.747, 9.864, 13.789], [14.037, 14.42, 12.973], [3.46, 10.799, 7.953], [4.294, 11.372, 5.209], [6.337, 7.532, 8.009], [5.318, 10.821, 2.197], [1.134, 14.434, 7.366], [12.371, 12.264, 13.324], [6.565, 5.577, 10.024], [3.293, 8.115, 4.987], [8.443, 3.593, 12.168], [14.484, 0.483, 2.087], [4.427, 8.19, 2.36], [0.256, 3.813, 8.147], [6.021, 12.536, 10.89], [6.355, 2.362, 8.43], [14.767, 2.569, 14.715], [12.209, 5.675, 11.239], [7.711, 11.907, 14.13], [3.771, 13.545, 13.685], [14.277, 10.653, 9.733], [0.312, 11.722, 6.635], [3.839, 13.179, 9.231], [0.353, 6.759, 11.022], [10.192, 10.412, 11.128], [7.917, 9.241, 5.515], [1.048, 13.084, 11.737], [8.304, 13.94, 5.564], [5.61, 2.677, 3.387], [12.251, 8.722, 0.236], [13.2, 8.455, 8.393], [8.899, 8.021, 2.371], [4.726, 14.12, 5.347], [1.295, 11.352, 3.929], [11.619, 3.881, 7.351], [8.922, 8.015, 10.525], [6.709, 5.037, 2.597], [10.646, 1.666, 9.828], [9.646, 14.029, 0.24], [4.911, 6.125, 6.083], [11.626, 14.659, 8.292], [5.052, 6.374, 12.27], [2.637, 2.439, 7.909], [1.374, 3.648, 12.753], [2.691, 5.317, 1.364], [2.064, 13.492, 0.692], [7.49, 0.71, 2.742], [10.867, 0.675, 13.598], [11.562, 4.548, 14.865], [12.858, 12.603, 5.809], [7.787, 3.697, 6.466], [2.181, 15.093, 4.938]]}}, "notes_on_the_results": {"why_null": "Values of youngs_modulus_gpa, bulk_modulus_gpa and shear_modulus_gpa that aren't known to be sound are left out."}, "run_times": ["melt and quench on a learned NEP in LAMMPS, and an anneal on PET-MAD-S 1.6, of which only 4 hot melts are used here, 6 runs (100 atoms): 1,033 to 1,471 s each on 4 vCPUs (AMD EPYC).", "r²SCAN+rVV10 dynamics in the DFT code, for one of a quench's four stages, 16 runs (100 atoms): 186 to 323 s each on one H100.", "r²SCAN+rVV10 relaxation, 4 runs (100 atoms): 168 to 361 s each on 8 vCPUs (AMD EPYC).", "r²SCAN optical spectrum and HSE06 levels in the DFT code, 4 runs (100 atoms): 135 to 336 s each on 16 vCPUs (AMD EPYC, Intel Xeon).", "r²SCAN+rVV10 elastic constants in the DFT code, with the ions' moves proposed by the learned potential PET-MAD-S 1.6, 4 runs (100 atoms): 411 to 465 s each on 16 vCPUs (AMD EPYC, Intel Xeon).", "r²SCAN response to a field in the DFT code, 4 runs (100 atoms): 24 to 42 s each on one H100.", "r²SCAN+rVV10 force constants in the DFT code, along moves proposed by the learned potential PET-MAD-S 1.6, 4 runs (100 atoms): 218 to 274 s each on 16 vCPUs (AMD EPYC)."]}